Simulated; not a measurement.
{"property": "adsorption energy", "adsorbate": "RuO4", "adsorbate_name": "ruthenium tetroxide", "adsorbate_formula": "O4Ru", "surface": "Ru(0001), with a quarter layer of O in hcp hollows (2×2)", "series": ["Adsorption of compounds of Ru on Ru(0001), with a quarter layer of O in hcp hollows (2×2), changing the ligands", "Adsorption of RuO4 on metals with adsorbed O, changing the metal, with its usual cover of O", "Adsorption of RuO4 on the metals, nitrides and oxides that meet in selective deposition, changing the surface", "Adsorption of RuO4 on Ru(0001), changing how the surface is ended"], "definition": "The energy of the slab with one adsorbate, less those of the relaxed clean slab and the free adsorbate, so that a negative one means binding. It has no zero-point, thermal or spin–orbit term.", "method": "Plane-wave PAW DFT, with a dipole correction and Gaussian smearing of 0.2 eV, extrapolated to none. r²SCAN+rVV10 relaxed the slabs at a cutoff of 570 eV with a shifted 2×2 mesh, and their energies are single points with a shifted 3×3 mesh. rev-vdW-DF2 and vdW-DF2 each relaxed the lowest structure and its references again, with no search of its own (so a looser form may be lower in it) and with the slab scaled to its own lattice, at 510 eV (570 for vdW-DF2). The free adsorbate is in a box, at Γ with 0.01 eV of smearing. The DFT code's cutoffs are the middle of a smooth edge, and its single points have its search for lower electronic states. The slab's runs have no spin, and that with the adsorbate was tested for a magnetic state.", "slab": "The slab was cut from the bulk crystal, with 4 atomic layers. The lowest 2 are held at the bulk's places. Its cell has 64 Ru and 4 O, and one adsorbate on one side, which is 0.99 per nm².", "search": "The learned potential PET-MAD with D3 and another learned potential proposed poses from 208 starts and 68 further moves. DFT took a few steps in 10 trials, and went on to relax 5. The search was for the whole molecule, and didn't look for its reactions, whose products may lie much lower. Starts were put in contact, so a barrier may lie between the gas and a structure here.", "known_errors": "This sort of face wasn't checked against measurements. On others r²SCAN+rVV10 mostly bound small adsorbates too strongly, with mean errors of 23% for atoms, radicals and CO on bare metals, 31% for other molecules there and 41% on bare conducting compounds. Against the RPA on its own structures, on Cu, Ru, Mo and TiN, r²SCAN+rVV10 bound molecules more strongly by 0.42 eV on average (44%, in 38 cases), and atoms and radicals by 0.45 eV (12%, in 17). rev-vdW-DF2 did so by 21% and 13%. In 70 random cases, two searches that were at least as thorough as this one differed by over 0.05 eV in five (by up to 1.2 eV, or about 50%), and in a sixth only one of them found a minimum with the molecule whole. So a lower structure is missed in a few per cent or more. In 25 cases, 1.3 to 2 times the area moved the energy by 0.02 eV on average (1%), and 0.19 at most. On ten metallic faces two more held layers moved CO's and O's energies by 0.06 eV on average (2%), and by 0.13 at most.", "doubts": ["Some of these results are doubtful; see the notes after them."], "adsorption_energy_eV": {"r²SCAN+rVV10": -3.77, "rev-vdW-DF2": -3.13, "vdW-DF2": -2.46}, "agreement": "The 3 functionals agree on the sign. They span 1.31 eV, or 35% of r²SCAN+rVV10's value.", "lower_product_from_another_start": {"about": "So in r²SCAN+rVV10 the whole adsorbate is at best metastable. The barrier to this wasn't calculated and may be high, and other products may lie lower.", "binding": "It is split into O2Ru (bonded to the surface's Ru) and 2 × O (bonded to the surface's Ru). Within the adsorbate 2 Ru–O bonds opened.", "energy_from_the_same_zero_eV": {"r²SCAN+rVV10": -4.76, "rev-vdW-DF2": -4.15, "vdW-DF2": -3.32}}, "in_r²SCAN+rVV10": {"geometry": {"about": "A bond here is a distance within 0.4 Å of the sum of two covalent radii, or 0.3 Å with H.", "binding": "2 of its O are each bonded to 3 Ru of the surface; 1 of its O is bonded to 2 Ru of the surface.", "bonds_to_the_surface": {"adsorbate O (which had bonds to 1 Ru) to surface Ru (which had 1 O among its neighbours)": {"ang": [2.08, 2.08, 2.08, 2.09, 2.15, 2.16], "bond_index_ICOBI": [0.33, 0.33, 0.38, 0.38, 0.28, 0.28]}, "adsorbate O (which had bonds to 1 Ru) to surface Ru": {"ang": [2.15, 2.15], "bond_index_ICOBI": [0.29, 0.29]}}, "height_of_its_lowest_O_over_the_outermost_O_ang": 0.26, "its_most_changed_bonds_free_and_adsorbed_ang": {"Ru–O": [[1.682, 1.989], [1.682, 1.985], [1.682, 1.945], [1.682, 1.649]]}, "largest_move_in_the_slab_but_for_H_ang": {"O": 0.12}, "shortest_distance_to_its_periodic_images_ang": 7.9}, "parts_of_the_energy_eV": {"straining_the_slab": 0.37, "straining_the_adsorbate": 5.26, "joining_the_two_in_those_shapes": -9.4}, "rVV10's_term_within_the_whole_eV": -0.6, "bader_charges_e": {"net_on_the_adsorbate's_atoms": -1.76, "at_its_closest_bonds_before_and_after": {"surface Ru": [-0.01, 0.34], "adsorbate O (which had bonds to 1 Ru)": [-0.61, -0.95], "surface Ru (which had 1 O among its neighbours)": [0.24, 0.44]}}, "dipole_of_the_free_adsorbate_debye": 0.0, "work_function_clean_and_covered_eV": [5.29, 5.65], "d_band_centre_of_the_clean_site_from_the_fermi_level_eV": {"Ru": -1.81}, "vibrations": {"about": "Harmonic and unscaled. The slab is fixed but for atoms bonded to the adsorbate (unless 6.5 or more times as heavy as their partner), so some modes are partly the slab's. The zero-point change is with all of it fixed. The adsorbed list has only modes with over 12% of their kinetic energy on the adsorbate. Modes against the surface are rough, and those under 100 cm⁻¹ aren't listed.", "free_per_cm": [987, 986, 986, 966, 363, 363, 363, 336, 336], "adsorbed_per_cm": [981, 525, 519, 484, 423, 394, 381, 361, 355, 344, 243, 207, 204, 199, 194, 190, 178, 171, 170, 144, 143, 133], "change_of_zero_point_energy_on_adsorption_eV": -0.02}, "other_relaxed_structures": [{"binding": "Its Ru is bonded to 1 Ru of the surface; 3 of its O are each bonded to 3 Ru of the surface.", "closest_bonds": ["adsorbate Ru (which had bonds to 4 O) to surface Ru, 2.79 Å", "adsorbate O (which had bonds to 1 Ru) to surface Ru (which had 1 O among its neighbours), 2.09 Å"], "energy_from_the_same_zero_eV": -3.76}, {"binding": "Its Ru is bonded to 1 Ru of the surface; 3 of its O are each bonded to 3 Ru of the surface. Within the slab 1 Ru–O bond opened and 1 Ru–O bond formed.", "closest_bonds": ["adsorbate Ru (which had bonds to 4 O) to surface Ru (which had 1 O among its neighbours), 2.83 Å", "adsorbate O (which had bonds to 1 Ru) to surface Ru, 2.11 Å"], "energy_from_the_same_zero_eV": -3.71}], "structure": {"about": "In Å, from the slab's nearest atom, with z along the outward normal.", "cell_ang": [[10.788, 0.0, 0.0], [-5.394, 9.343, 0.0], [0.0, 0.0, 24.0]], "adsorbate": ["Ru 1.62 -2.21 2.59", "O 1.64 -2.20 4.24", "O 0.18 -1.54 1.39", "O 3.07 -1.38 1.61", "O 1.48 -3.79 1.39"], "nearest_atoms_of_the_slab": ["Ru 0.00 0.00 0.00", "Ru 2.72 -4.72 0.00", "Ru 4.12 -2.25 0.03", "Ru 2.85 -0.03 0.03", "Ru 1.39 -2.34 -0.20", "Ru -1.31 -2.26 0.01", "Ru 0.12 -4.73 0.01", "O 1.42 0.89 1.13", "O 4.21 -3.95 1.13", "O -1.37 -3.95 1.12", "Ru 5.42 -0.02 -0.06", "Ru -2.58 -0.03 -0.05", "Ru 1.42 -6.95 -0.05", "Ru 0.01 -1.52 -2.17", "Ru 1.43 -3.95 -2.17", "Ru 2.80 -1.53 -2.15"]}}, "as_the_other_functionals_relaxed_it": {"rev-vdW-DF2": {"lattice_longer_by_percent": 0.5, "bond_from_its_O_to_Ru_ang": 2.09}, "vdW-DF2": {"lattice_longer_by_percent": 3.6, "bond_from_its_O_to_Ru_ang": 2.15}}, "orbital_levels_from_the_vacuum_eV": {"about": "An empty level within 1.2 eV of the vacuum is left out.", "r²SCAN+rVV10": {"free_adsorbate": {"highest_filled": -9.23, "lowest_empty": -5.73}}}, "notes_on_the_results": {"doubts": ["It counts as whole, but has 2 Ru–O bonds stretched by over 18%, and so has gone part of the way to a reaction."]}, "runs_below": "They are those on the slab with its adsorbate, and any that ran out of memory. The references' had like inputs, and are left out with their warnings. The first steps were stopped after six on purpose, which the DFT code can call a failure.", "run_times": ["relaxations with a learned potential, and not DFT, 2 runs (73 atoms): 1 to 21 s each on one shared H100.", "anneals by molecular dynamics, and relaxations with a learned potential, and not DFT (73 atoms): 39 s on one shared H100.", "search for poses with the learned potential PET-MAD-S 1.6.0 and D3 (73 atoms): 732 s on 16 vCPUs (AMD EPYC).", "r²SCAN+rVV10 first steps from several poses in the DFT code, 3 runs (73 atoms): 224 to 484 s each on 8 vCPUs (AMD EPYC).", "r²SCAN+rVV10 relaxation, 3 runs (73 atoms): 103 to 200 s each on 8 vCPUs (AMD EPYC).", "r²SCAN+rVV10 forces at displaced structures, for vibrations, in the DFT code (73 atoms): 2,734 s on 8 vCPUs (AMD EPYC).", "r²SCAN+rVV10 single point (73 atoms): 637 s on 16 vCPUs (AMD EPYC).", "r²SCAN+rVV10 single point, 3 runs (73 atoms): 248 to 293 s each on 8 vCPUs (AMD EPYC).", "rev-vdW-DF2 relaxation, 2 runs (73 atoms): 64 to 74 s each on 8 vCPUs (AMD EPYC).", "rev-vdW-DF2 single point, 2 runs (73 atoms): 73 to 82 s each on 8 vCPUs (AMD EPYC).", "vdW-DF2 relaxation, 2 runs (73 atoms): 122 to 137 s each on 8 vCPUs (AMD EPYC).", "vdW-DF2 single point, 2 runs (73 atoms): 75 to 105 s each on 8 vCPUs (AMD EPYC, Intel Xeon)."]}